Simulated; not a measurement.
{"formula": "C3H11NO7P2Zn", "space_group": "P-1", "property": "electronic permittivity and Born charges", "method": {"name": "HSE06 perturbation theory, with the ions held, on the structure from r²SCAN+rVV10", "program": "dft", "known_error": "In our tests of HSE06 on 19 crystals without moments, the electronic permittivity was typically 2% from the measured one, and at worst 35% too low, but no tested crystal was molecular or hydrogen-bonded."}, "notes": ["The indices and the reflectance, at normal incidence, hold well below the gap and above the vibrations, and the polarisability is by Clausius and Mossotti's relation. A single permittivity is a mean over directions, and the single index and the reflectance follow from the mean electronic permittivity. The principal indices are listed lowest first, and the birefringence is their spread.", "Tensors have x along a and y in the plane of a and b, and a Born tensor is that of the atom at its site's listed position, with a row for each direction of the field. An element's sites are numbered in the structure's order.", "The structure's stability wasn't tested in HSE06.", "The remaining notes are on the crystal's structure and ground state.", "The gap in r²SCAN+rVV10 is typically 20 to 30% too narrow, by our tests."], "structure": {"cell": {"a": 7.507, "b": 7.834, "c": 8.453, "alpha": 89.98, "beta": 64.74, "gamma": 82.3}, "sites": [["N", "2i", 0.1002, 0.2541, 0.2802], ["H", "2i", -0.0011, 0.3447, 0.0952], ["H", "2i", 0.0132, 0.0544, 0.1741], ["H", "2i", 0.0765, 0.2957, 0.4065], ["H", "2i", 0.1125, -0.0109, 0.3265], ["H", "2i", 0.1328, 0.8929, 0.5965], ["H", "2i", 0.1762, 0.6129, 0.6835], ["H", "2i", 0.2552, 0.7265, -0.0101], ["H", "2i", 0.3005, 0.627, 0.3381], ["H", "2i", 0.3364, 0.1416, 0.0468], ["H", "2i", 0.361, 0.3505, 0.1063], ["H", "2i", 0.4566, 0.4735, 0.3471], ["Zn", "2i", 0.4182, 0.2301, 0.6373], ["C", "2i", 0.0205, 0.6125, 0.7751], ["C", "2i", 0.0169, 0.0882, 0.2974], ["C", "2i", 0.3172, 0.2269, 0.1569], ["P", "2i", 0.0318, 0.609, 0.221], ["P", "2i", 0.4858, 0.1386, 0.2512], ["O", "2i", 0.0664, 0.6517, 0.3787], ["O", "2i", 0.142, 0.2797, 0.7936], ["O", "2i", 0.2231, 0.6084, 0.0476], ["O", "2i", 0.3102, 0.8783, 0.9002], ["O", "2i", 0.4257, 0.9688, 0.3311], ["O", "2i", 0.4417, 0.5954, 0.318], ["O", "2i", 0.4536, 0.273, 0.3984]], "relaxed_in": "r²SCAN+rVV10", "starting_structure": "a measured one from the Crystallography Open Database"}, "values": {"electronic_permittivity": 2.5, "refractive_index": 1.58, "principal_refractive_indices": [1.556, 1.583, 1.605], "birefringence": 0.049, "reflectance_below_the_gap": 0.051, "electronic_polarisability_Å3_per_formula_unit": 17.7, "electronic_permittivity_tensor": [[2.51, -0.04, -0.02], [-0.04, 2.54, -0.05], [-0.02, -0.05, 2.46]], "born_charges_e": [{"site": "N", "mean": -0.56, "tensor": [[-0.44, 0.08, -0.07], [-0.09, -0.53, -0.11], [-0.03, -0.1, -0.71]]}, {"site": "H1", "mean": 0.14, "tensor": [[0.17, -0.02, 0.06], [0.04, 0, 0.02], [0.06, -0.09, 0.26]]}, {"site": "H2", "mean": 0.11, "tensor": [[0.16, -0.02, -0.04], [-0.05, 0.12, 0.03], [-0.01, 0.07, 0.05]]}, {"site": "H3", "mean": 0.57, "tensor": [[0.19, 0, 0.09], [0.02, 0.26, 0.24], [0.06, 0.23, 1.27]]}, {"site": "H4", "mean": 0.1, "tensor": [[0.12, 0.01, -0.02], [0.02, 0.05, 0.01], [-0.01, 0.02, 0.14]]}, {"site": "H5", "mean": 0.08, "tensor": [[0.07, 0.02, 0.06], [-0.01, 0.08, -0.06], [0.06, -0.07, 0.09]]}, {"site": "H6", "mean": 0.05, "tensor": [[0.05, 0.03, 0.05], [0.09, 0.03, 0.03], [0.06, 0.08, 0.08]]}, {"site": "H7", "mean": 1.04, "tensor": [[0.53, 0.73, -0.41], [0.33, 1.5, -0.75], [-0.32, -1.27, 1.09]]}, {"site": "H8", "mean": 0.7, "tensor": [[1.48, -0.27, -0.17], [-0.12, 0.3, 0.02], [0.04, 0, 0.33]]}, {"site": "H9", "mean": 0.1, "tensor": [[0, 0.05, 0.05], [-0.01, 0.19, 0.02], [-0.05, 0.05, 0.12]]}, {"site": "H10", "mean": 0.12, "tensor": [[0.07, -0.05, 0.07], [0.04, 0.15, -0.02], [0, -0.02, 0.14]]}, {"site": "H11", "mean": 0.69, "tensor": [[0.29, 0.02, -0.02], [-0.1, 1.42, -0.2], [0, -0.07, 0.35]]}, {"site": "Zn", "mean": 2.17, "tensor": [[2.24, -0.12, -0.05], [-0.3, 2.15, 0.07], [0.06, -0.13, 2.12]]}, {"site": "C1", "mean": -0.1, "tensor": [[-0.1, -0.27, 0.08], [-0.36, -0.02, -0.16], [0.07, -0.09, -0.2]]}, {"site": "C2", "mean": 0.18, "tensor": [[0.11, 0.26, -0.02], [0.31, 0.35, 0.01], [-0.04, -0.02, 0.08]]}, {"site": "C3", "mean": -0.13, "tensor": [[0.04, 0.03, -0.41], [-0.04, -0.33, 0.16], [-0.23, 0.09, -0.11]]}, {"site": "P1", "mean": 3.02, "tensor": [[3.12, -0.41, 0.27], [-0.02, 2.7, -0.14], [-0.01, 0.13, 3.25]]}, {"site": "P2", "mean": 3.01, "tensor": [[2.65, -0.04, 0.04], [0.35, 3.14, -0.14], [-0.34, 0.29, 3.23]]}, {"site": "O1", "mean": -1.66, "tensor": [[-1.78, -0.05, -0.43], [-0.13, -1.14, -0.27], [-0.44, -0.26, -2.05]]}, {"site": "O2", "mean": -1.61, "tensor": [[-2.08, 0.72, 0.1], [0.65, -1.47, -0.08], [0.25, -0.11, -1.29]]}, {"site": "O3", "mean": -1.64, "tensor": [[-1.25, -0.38, 0.56], [-0.28, -1.58, 0.67], [0.58, 0.83, -2.09]]}, {"site": "O4", "mean": -1.67, "tensor": [[-1.56, -0.25, 0.61], [-0.19, -1.51, 0.33], [0.68, 0.38, -1.94]]}, {"site": "O5", "mean": -1.67, "tensor": [[-1.23, 0.21, -0.03], [0.11, -2.49, 0.6], [0.04, 0.49, -1.29]]}, {"site": "O6", "mean": -1.3, "tensor": [[-1.6, -0.06, 0.04], [-0.07, -1.53, 0.02], [-0.09, -0.03, -0.79]]}, {"site": "O7", "mean": -1.73, "tensor": [[-1.23, -0.19, -0.44], [-0.18, -1.84, -0.3], [-0.38, -0.4, -2.13]]}]}, "ground_state": {"method": "r²SCAN+rVV10", "program": "dft", "energy_above_hull_meV_per_atom": 112, "magnetic_order": "none"}, "run_times": {"this_property": ["HSE06 single point (50 atoms, 8 k-points): 48 s on 16 vCPUs (Intel Xeon).", "HSE06 DFPT permittivity and Born charges with their ground state (50 atoms, 8 k-points, further k-points of its own for the field's response): 3.5 min on 16 vCPUs (Intel Xeon).", "Together these used 70 vCPU-minutes."]}}